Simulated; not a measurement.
{"film": "amorphous InGaZnO₄", "defect": "an oxygen vacancy", "method": "Plane-wave PAW DFT in VASP 6.6.1, with the potentials In_d, Ga_d_GW, Zn, O and H, at 450 eV, in a periodic amorphous cell of about 72 metal atoms, made self-consistent at the one k-point (¼, ¼, ¼). Each run begins with a rough one in PBEsol, which in a charged cell gives a BRMIX warning, as it starts from neutral atoms. Every run is a single point at a structure that r²SCAN relaxed in our DFT code, in a cell that a learned potential had quenched. A defect's structure is a minimum from a search about one site. It needn't be the lowest there, nor its charge the stable one. The cell has one defect for about 100 O, and a uniform background cancels any charge. Its O are matched to the perfect film's by the least movement, which also names any vacant site, and a distance from the defect is from the nearest of that site and its H. r²SCAN and LAK are meta-GGAs, and HSE06 is a screened hybrid. A shift is a core electron's binding energy, as XPS sees it, less its element's mean in the perfect cell. An initial-state shift has no hole, and is that of the depth of r²SCAN's 1s level, for the metals too. A shift with the hole comes from the cost in total energy of taking an electron from one atom's O 1s, In 3d, Ga 2p or Zn 2p shell and out of the cell, while the valence electrons relax, without spin, and the atoms and the other core electrons are held. That cost less the 1s level's depth is set against its mean over eight O, or two atoms of that metal, drawn at random from the perfect cell, and the difference is added to the initial-state shift. A defect's cell is aligned with the perfect one on the levels of the half of the atoms that lie furthest from the defect. The atoms described are any hydroxyl's O, the nearest metal to any H on metal and, where electrons are trapped, the nearby metal or pair of metals whose spheres gain most s electrons in r²SCAN. Beside an H, those must also match the metals that hold the electrons in our DFT code. If that leaves no O or no metal, the most changed one is added, which is that within 4 Å whose 1s level the defect moves most, up or down. In, Ga and Zn count as bonded to O within 2.65, 2.35 and 2.5 Å, and to H within 2.45, 2.2 and 2.25, and H to O within 1.3.", "film's_making": "The film is modelled by 8 cubic, periodic and stoichiometric cells of 168 atoms, with no surface and no hydrogen of their own. A learned potential cooled each from a melt, at 10 K/ps from 1,900 to 700 K, at no pressure. r²SCAN relaxed the cells to zero pressure, though a cube keeps a shear stress of about 1 GPa, and aged them: it put a vacancy (neutral, and +2) or a proton at each O, or a hydride beside each metal atom, relaxed, undid that and relaxed again, and kept any form that was over 0.04 eV lower with no O–O or metal–metal bond. A wider search can still find lower ones. A sputtered or ALD film isn't made so, and its structure may differ.", "known_errors": "An initial-state shift can have the wrong sign beside a defect: in our first 450 or so defects, r²SCAN's hole added 0.4 to 1.0 eV at a hydroxyl, and took 0.3 to 1.0 eV from a metal with trapped electrons, 0.2 ± 0.1 from a hydride's metal and 0.1 ± 0.2 from an O beside a vacancy. Beside a charged defect that was alone, with no free carriers, the shifts would be roughly 0.2 eV higher for each positive charge and lower for each negative one, which can be 100% of them, and that isn't added. The few drawn atoms leave the zero of the shifts with a hole unsure by about 0.04 eV, or 8% of a shift of 0.5 eV. In five defects' cells, a cutoff of 600 eV or four k-points moved r²SCAN's shifts by at most 0.01 eV, or 2% of their mean size. Between gases, such shifts were within about 5% of those of PySCF with all electrons, though each metal had only two or three gases. No larger cell was tried, and no second code has repeated a film.", "lab_check": "Against hydroxyls' measured O 1s shifts in eight crystalline hydroxides and oxyhydroxides, r²SCAN's were 14% (0.16 eV) off on average, mostly too small, which passes our bar of 25%. LAK's and HSE06's were 12% off. In amorphous InGaZnO₄, ZnGa₂O₄ and ZnAl₂O₄, seven separations of O 1s from a metal's line, less the same in that metal's own oxide, were 92% (0.23 eV) off in r²SCAN, which misses that bar, though the sources themselves scatter by 0.1 to 0.3 eV. The shifts of metal–metal bonds in GaSe and InSe had the right sign and were 33% too small, but are too few for a test. No shift at a vacancy or a hydride was checked.", "series": "XPS shifts: oxygen vacancies in amorphous InGaZnO₄", "cell": {"name": "cell 6, site 92", "atoms_with_no_defect": "In24 Ga24 Zn24 O96", "side_Å": 12.75, "film's_density_g/cm³": 5.84}, "charge": "+2", "metals_about_the_vacant_site_in_the_perfect_film": "InGaZn2", "atoms_within_4_Å_of_the_defect_or_described_below,_by_their_numbers_in_this_cell,_xyz_in_Å": "the vacant site: 0.00 0.00 0.00; Zn 53: -0.65 1.04 -1.39; O 90: -0.38 -1.93 -0.19; O 114: -1.99 1.02 0.24; Ga 31: 1.13 -1.87 0.90; Zn 64: -0.45 1.94 1.46; O 102: 0.86 -0.76 2.35; O 135: 0.30 -0.32 -2.59; In 6: -2.36 -1.15 0.07; O 109: 0.31 2.57 -0.53; O 100: 1.59 1.76 1.69; O 161: -2.52 -0.84 -1.94; O 103: 2.84 -1.74 0.28; Ga 30: 1.99 2.79 0.23; Ga 38: -1.11 -1.50 -2.89; Ga 42: 2.24 0.44 2.82; O 120: -1.20 2.03 -3.00; Zn 60: 0.04 -3.67 -1.08; O 89: -2.93 -1.42 2.02", "about_this_form": ["A wider search in r²SCAN has since found a lower form at this site and charge.", "The film doesn't go back once this defect is undone, so its changes include a lasting rearrangement."], "atoms": [{"line": "O 1s of atom 114", "is": "the most changed O within 4 Å", "neighbours_(and_how_many_O_each_metal_has)": "Ga at 1.95 Å (4 O), Zn at 2.11 Å (4 O), Zn at 2.17 Å (5 O), In at 2.20 Å (5 O)", "from_the_defect_Å": 2.24, "in_the_perfect_film": "Ga at 1.85 Å (4 O), Zn at 2.05 Å (5 O), In at 2.17 Å (5 O), In at 2.42 Å (5 O)", "moved_from_there_Å": 0.84, "initial-state_shift_in_r²SCAN_eV": 0.87, "of_which_the_change_from_the_perfect_film_eV": 0.67, "shift_with_the_hole_eV": {"r²SCAN": 0.64, "LAK": 0.67, "HSE06": 0.67}}, {"line": "Zn 2p of atom 53", "is": "the most changed metal within 4 Å", "neighbours": "O at 1.97, 2.00, 2.05 and 2.11 Å; nearest metal In at 2.98 Å", "from_the_defect_Å": 1.86, "in_the_perfect_film": "O at 1.97, 2.01, 2.07, 2.07 and 2.24 Å; nearest metal Zn at 2.93 Å", "moved_from_there_Å": 1.13, "initial-state_shift_in_r²SCAN_eV": 0.43, "of_which_the_change_from_the_perfect_film_eV": 0.65, "shift_with_the_hole_eV": {"r²SCAN": 0.51, "LAK": 0.57, "HSE06": 0.58}}], "other_atoms_within_4_Å": {"columns": "the atom (and its neighbours), its distance from the defect in Å, its initial-state shift in r²SCAN, and the change in that from the perfect film, in eV", "rows": ["O 90 (InGaZn, was In2GaZn) 1.97 0.30 -0.47", "Ga 31 (4 O) 2.36 0.07 -0.10", "Zn 64 (5 O) 2.47 0.42 0.34", "O 102 (Ga2Zn) 2.62 0.02 0.03", "O 135 (Ga2Zn2) 2.63 0.43 0.42", "In 6 (5 O) 2.63 0.70 0.35", "O 109 (InGaZn2) 2.65 0.19 0.05", "O 100 (Ga2Zn) 2.91 0.09 0.07", "O 161 (InGaZn) 3.29 0.18 0.00", "O 103 (Ga2Zn, was Ga2Zn2) 3.35 -0.11 -0.36", "Ga 30 (4 O) 3.43 0.18 0.01", "Ga 38 (4 O) 3.44 -0.01 0.11", "Ga 42 (4 O) 3.63 0.03 -0.08", "O 120 (InZn3) 3.82 -0.02 0.07", "Zn 60 (4 O) 3.82 0.14 -0.16", "O 89 (In3) 3.83 0.55 0.42"]}, "initial-state_shifts_in_r²SCAN_of_the_cell's_95_O": {"mean_change_from_the_perfect_film_of_the_10_within_4_Å_eV": 0.09, "greatest_eV": {"here": 0.87, "at_the_same_sites_in_the_perfect_film": 0.78}, "number_over_+0.8_eV": {"here": 2, "at_the_same_sites_in_the_perfect_film": 0}}, "rough_addition_to_the_shifts_beside_the_defect_if_it_were_alone,_with_no_background_or_free_carriers,_as_a_point_charge_in_the_film's_calculated_static_permittivity_eV": 0.4, "mean_seconds_for_one_hole_on_16_vCPUs,_with_the_last_two_starting_from_r²SCAN's_orbitals": {"the start in PBEsol": 150, "r²SCAN": 266, "LAK": 322, "HSE06": 1762}, "run_times": ["r²SCAN ground state, with core levels and field gradients, in VASP, 2 runs (167 to 168 atoms): 497 to 676 s each on 16 vCPUs (AMD EPYC, Intel Xeon).", "single points with a core hole in r²SCAN, then LAK, then HSE06, in VASP, 2 runs (167 atoms): 2,170 to 2,833 s each on 16 vCPUs (AMD EPYC, Intel Xeon).", "LAK ground state, with core levels and field gradients, in VASP (167 atoms): 1,117 s on 16 vCPUs (AMD EPYC).", "HSE06 ground state, with core levels and field gradients, in VASP (167 atoms): 3,125 s on 16 vCPUs (AMD EPYC)."]}